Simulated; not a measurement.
{"formula": "C8H10K2N2Zn", "space_group": "C2/c", "property": "Bader charges", "method": {"name": "r²SCAN+rVV10, with Bader's analysis of an all-electron density by linearised augmented plane waves (LAPW), on the structure that was relaxed by PAW", "program": "dft", "known_error": "We give no figure for the error by LAPW, which is used since the crystal has a C–C bond under 1.3 Å. How the electrons of a short C–C bond, triple or double, are divided between its two carbons is sensitive to the method and the basis, so those carbons' own charges are less sure than an element's mean."}, "notes": ["Sites are numbered by element in the order of the structure's list, and are given only where an element's atoms differ by 0.05 e or more.", "A Bader charge is not an oxidation state: in a salt it's usually smaller, and in an alloy it also counts how the atoms share the space.", "Our own script averages the atoms' charges, and gives any maximum of the density on a bond between two like atoms of a non-metal or metalloid to those atoms.", "The remaining notes are on the crystal's structure and ground state.", "The gap in r²SCAN+rVV10 is typically 20 to 30% too narrow, by our tests."], "caution": "The crystal's structure or ground state is in some doubt; see the notes after the results.", "values": {"mean_charges_e": {"K": 0.85, "Zn": 1.06, "C": -0.42, "N": -1.13, "H": 0.28}, "charges_of_unlike_sites_e": {"C1": -0.14, "C2": -0.15, "C3": -0.68, "C4": -0.68, "H1": 0.38, "H2": 0.36, "H3": 0.37, "H4": 0.15, "H5": 0.16}, "mean_basin_volumes_Å3": {"K": 20.6, "Zn": 12.3, "C": 18.2, "N": 20.4, "H": 5.4}}, "structure": {"cell": {"a": 14.693, "b": 12.473, "c": 7.048, "beta": 111.52}, "sites": [["K", "4c", 0.25, 0.25, 0], ["K", "4e", 0, 0.1121, 0.25], ["Zn", "4e", 0, 0.8196, 0.25], ["C", "8f", 0.0752, 0.2656, 0.6118], ["C", "8f", 0.0994, 0.0889, 0.96], ["C", "8f", 0.1259, 0.3039, 0.5241], ["C", "8f", 0.1607, 0.0329, 0.0853], ["N", "8f", 0.119, 0.4199, 0.0441], ["H", "8f", 0.059, 0.3873, 0.0616], ["H", "8f", 0.1028, 0.4174, 0.8907], ["H", "8f", 0.1189, 0.499, 0.0789], ["H", "8f", 0.1692, 0.3364, 0.4446], ["H", "8f", 0.2126, 0.0172, 0.6964]], "relaxed_in": "r²SCAN+rVV10", "starting_structure": "a measured one from the Crystallography Open Database"}, "ground_state": {"method": "r²SCAN+rVV10", "program": "dft", "energy_above_hull_meV_per_atom": 384, "magnetic_order": "none"}, "notes_on_the_results": {"notes": ["The remaining notes are on the crystal's structure and ground state.", "Its volume ends 7% smaller than in the measured structure from which it began."]}, "run_times": {"this_property": ["r²SCAN+rVV10 all-electron LAPW single point with Bader charges (46 atoms, 75 k-points): 3.7 min on 16 vCPUs (Intel Xeon)."]}}